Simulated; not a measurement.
{"formula": "LiMg4V3O12", "space_group": "I-42d", "property": "band gap under pressure", "method": {"name": "r²SCAN, from cells of slightly less and more volume with the shape and atoms relaxed, at 0 K", "program": "dft", "known_error": "In our tests of r²SCAN on nine mostly stiff crystals without moments, the gap's dE/d ln V was on average 1.0 eV from the measured one and its dE/dP 7 meV per GPa, though a soft crystal's error per GPa can be many times that."}, "notes": ["The remaining notes are on the crystal's structure and ground state.", "In a chromate or an alkali metal's vanadate, the gap in r²SCAN can be too wide, as four were by 15 to 23% in our tests."], "caution": "Some of these results are doubtful; see the notes after them.", "values": {"gap_slope_with_pressure_meV_per_GPa": 1.5, "gap_slope_with_log_volume_eV": -0.17, "least_direct_gap_slope_with_log_volume_eV": -0.08, "hydrostatic_bulk_modulus_GPa": 112}, "structure": {"cell": {"a": 6.856, "c": 18.85}, "sites": [["Li", "4a", 0, 0, 0], ["Mg", "8c", 0, 0, 0.275], ["Mg", "8d", 0.2572, 0.25, 0.125], ["V", "4b", 0, 0, 0.5], ["V", "8d", 0.851, 0.25, 0.125], ["O", "16e", 0.0103, 0.2117, 0.1942], ["O", "16e", 0.042, 0.2284, 0.3517], ["O", "16e", 0.0524, 0.2093, 0.5455]], "relaxed_in": "r²SCAN", "starting_structure": "a measured one from the Crystallography Open Database"}, "ground_state": {"method": "r²SCAN", "program": "dft", "energy_above_hull_meV_per_atom": 5, "band_gap_eV": 3.66, "magnetic_order": "none"}, "notes_on_the_results": {"notes": ["With 2% less and more volume (steps of 0.02 in ln V), and the shape and atoms relaxed, the pressure changes by +2.34 and −2.16 GPa, which is a bulk modulus of 112 GPa. Each 1% of volume changes a by 0.22% and c by 0.56%.", "The r²SCAN gap changes by +4 meV when squeezed and by −3 meV when stretched, so dE/d ln V is −0.17 eV and dE/dP is 1.5 meV per GPa.", "The least direct gap changes by +2 meV when squeezed and by −1 meV when stretched, so its dE/d ln V is −0.08 eV and its dE/dP is 0.7 meV per GPa.", "A slope of under 1 eV in the volume is within the method's error, so even its sign is unsure."]}, "run_times": {"this_property": ["r²SCAN relaxation in a fixed cell, 5 runs (40 atoms, 100 k-points): from 19 s (1 step) to 54 s (3 steps) on 16 vCPUs, summing to 3.6 min.", "r²SCAN single point with band energies, 3 runs (40 atoms, 32 k-points): from 9 s (bands at 19 k-points) to 22 s (bands at 33 k-points) on 16 vCPUs (AMD EPYC), summing to 52 s.", "Together these used 71 vCPU-minutes."]}}